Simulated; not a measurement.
{"material": "amorphous Ge₄₂S₅₈", "nominal_atomic_percent": {"Ge": 42.0, "S": 58.0}, "how_its_cells_were_made": "A learned potential (a NEP) cooled 6 melts of about 100 atoms (starting temperature 1200 K) at 0.7 K/ps, under 0.3 GPa, and another, PET-MAD, annealed them. VASP, in r²SCAN+rVV10 without spin, then relaxed each glass's atoms and volume at 0 K. The melts were cooled under a load, which was chosen to bring six trial glasses near their measured densities. So fast a quench leaves more disorder than a real glass has, and the composition may really crystallise or unmix.", "cell": "Number 3 of 6. One cell's values scatter about the glass's.", "atoms_in_the_cell": {"Ge": 42, "S": 58}, "structure": {"method": "A learned potential's quench, last relaxed in r²SCAN+rVV10 by our DFT code.", "cubic_cell_side_angstrom": 13.663, "positions_angstrom": {"Ge": [[5.37, 5.0, 11.46], [10.29, 4.19, 8.38], [11.7, 3.24, 0.34], [8.85, 3.94, 2.24], [12.15, 9.92, 0.6], [2.06, 2.76, 2.29], [12.02, 13.39, 5.05], [7.26, 6.48, 9.93], [6.98, 12.25, 7.7], [4.39, 0.08, 9.76], [4.23, 13.46, 2.44], [3.61, 6.49, 6.01], [0.69, 8.35, 6.06], [1.79, 5.57, 7.4], [5.17, 11.12, 11.64], [3.8, 4.65, 0.22], [10.52, 7.75, 9.69], [0.99, 13.33, 10.53], [13.31, 7.72, 13.44], [9.13, 10.3, 10.17], [6.66, 10.85, 1.62], [2.5, 2.75, 5.6], [13.35, 9.49, 2.79], [7.59, 10.35, 4.97], [7.43, 8.37, 12.58], [12.82, 2.05, 12.0], [2.96, 11.77, 1.11], [3.99, 9.91, 5.89], [1.76, 0.5, 4.69], [2.59, 8.31, 1.58], [5.29, 5.03, 2.22], [9.97, 0.74, 8.13], [5.0, 4.93, 4.67], [11.33, 2.22, 3.65], [12.03, 5.02, 11.19], [3.02, 8.45, 9.1], [11.17, 0.77, 10.6], [8.64, 12.65, 4.45], [9.8, 11.52, 12.34], [1.41, 11.13, 12.99], [7.76, 6.87, 3.54], [7.48, 1.74, 10.12]], "S": [[1.32, 9.51, 7.79], [7.41, 11.01, 12.7], [0.91, 0.9, 2.63], [5.56, 9.84, 4.11], [10.5, 12.11, 5.96], [12.25, 1.89, 5.66], [11.66, 5.41, 13.36], [12.75, 9.44, 4.95], [1.64, 4.16, 0.6], [5.5, 1.74, 8.9], [10.92, 9.64, 8.72], [8.34, 13.09, 9.36], [4.07, 1.95, 1.83], [0.27, 7.38, 2.09], [4.58, 10.33, 0.5], [5.62, 5.14, 9.24], [0.42, 12.57, 5.47], [12.48, 3.68, 2.41], [1.99, 11.36, 10.88], [7.52, 5.5, 11.95], [9.76, 8.31, 11.72], [8.98, 6.48, 8.47], [13.04, 11.82, 13.48], [7.13, 13.6, 5.99], [3.73, 13.08, 4.57], [4.99, 11.83, 8.7], [8.49, 2.7, 8.1], [4.84, 13.43, 11.92], [7.13, 5.49, 5.21], [6.76, 3.4, 1.82], [4.0, 6.44, 12.53], [8.9, 8.6, 4.29], [6.34, 13.15, 1.97], [2.15, 6.3, 9.42], [11.38, 0.1, 2.92], [1.03, 0.86, 12.43], [1.84, 4.17, 4.01], [10.05, 10.55, 0.79], [7.44, 10.13, 7.25], [4.71, 7.95, 7.3], [1.95, 10.38, 2.71], [12.48, 6.77, 9.91], [12.66, 12.88, 9.73], [2.33, 0.54, 9.0], [1.6, 3.36, 7.53], [2.57, 8.06, 4.72], [6.07, 7.12, 2.06], [4.76, 2.91, 5.62], [9.34, 3.0, 4.2], [0.15, 3.76, 10.93], [13.58, 6.31, 6.4], [9.58, 2.62, 0.6], [1.73, 8.9, 13.02], [4.68, 3.16, 12.42], [10.16, 0.04, 12.57], [6.48, 8.48, 10.4], [10.19, 3.95, 10.68], [9.44, 6.07, 2.27]]}}, "density": {"method": "The volume that VASP's r²SCAN+rVV10 gave after the learned potential's quench.", "known_error": "It was about 4% under the measured density in 32 chalcogenide glasses and films.", "g_per_cm3": 3.2}, "thermal_conductivity": {"method": "Calculated by the harmonic theory of Allen and Feldman, in r²SCAN+rVV10 without spin, by our plane-wave PAW DFT code. That relaxed the cell's atoms again at its volume, to 0.003 eV/Å, and found its force constants by perturbation theory, at 300 eV and Γ. They were interpolated to 4×4×4 wavevectors, with the long-ranged forces of the Born charges. A mode's diffusivity sums its couplings to the others by the heat flux, and we gave that sum's delta function a Gaussian's standard deviation of 0.58 meV, which is four spacings of the lower half of the modes. The modes have Bose–Einstein statistics, and the structure is frozen at every temperature. Anharmonicity, the long free paths of sound waves, any electrons' heat and a film's interfaces are left out.", "known_error": "It usually reads low, and it failed its check on changes. For about 35 chalcogenide glasses and films at room temperature, it gave a median of about 0.75 of the measured value, and 0.6 to 1.15 for eight in ten. Most bulk selenides read about 0.7, as did Ge₂Sb₂Te₅, the best-measured film, while one laboratory's films and two Te-rich glasses mostly read high. It followed the changes among bulk Ge–Ga–Se glasses, but among like tellurides it did worse than assuming none. Other temperatures are unchecked, and many such glasses soften or crystallise below 600 K.", "cautions": ["Some of these results are doubtful; see the notes after them."], "at_300_k_w_per_m_k": 0.203, "along_x_y_and_z_at_300_k_w_per_m_k": [0.228, 0.223, 0.158], "by_temperature_w_per_m_k": {"100 K": 0.165, "150 K": 0.184, "200 K": 0.194, "250 K": 0.2, "300 K": 0.203, "400 K": 0.207, "500 K": 0.209, "600 K": 0.21}, "notes_on_the_results": {"cautions": ["In this cell, some interpolated modes away from Γ are imaginary, and are left out."]}}, "dielectric_response": {"method": "Perturbation theory in r²SCAN+rVV10 by our DFT code, on one shifted k-point, with the ions' part from the harmonic modes at Γ. One soft mode can dominate that part in a cell.", "known_error": "These weren't checked against measurements, and defect levels in a quenched cell's gap can inflate them. In 99 chalcogenide cells the electronic constant was a median 6% above that of a method in VASP, and the static one 9%.", "electronic_dielectric_constant": 6.09, "static_dielectric_constant": 14.3, "mean_born_charges_e": {"Ge": 2.2, "S": -1.59}}, "run_times": ["r²SCAN+rVV10 relaxation, perturbation theory with a field and Allen–Feldman sums in our DFT code (100 atoms): 571 s on 16 vCPUs (AMD EPYC)."]}